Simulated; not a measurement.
{"formula": "ZrOS", "space_group": "P2_13", "property": "effective masses", "method": {"name": "r²SCAN without spin–orbit coupling or phonons, as the bare bands' conductivity masses, averaged over each edge's carriers at 300 K", "program": "The DFT code and BoltzTraP2 26.3.1", "known_error": "In our tests against HSE06 with spin–orbit coupling, r²SCAN's mean masses were 8% off for the electrons of 12 semiconductors and 13% off for the holes of nine, which were mostly too light."}, "notes": ["The distance to the next band is the least at one k-point, among the states within 0.1 eV of the edge.", "Spin–orbit coupling splits a degenerate valence top, and in our tests on nine cubic crystals made the holes' density-of-states mass 1.8 times lighter.", "Coordinates of k are in the reciprocal axes of the conventional cell.", "The remaining notes are on the crystal's structure and ground state.", "The gap in r²SCAN is typically 20 to 30% too narrow, by our tests."], "values": {"electron_mass_mₑ": 1.3, "electron_density_of_states_mass_mₑ": 4.3, "effective_density_of_conduction_states_at_300_K_per_cm3": 2.2e+20, "conduction_bottom_at": "near k = (0.4, 0.4, 0.4)", "distance_to_the_next_conduction_band_eV": 0.0, "hole_mass_mₑ": 1.2, "hole_density_of_states_mass_mₑ": 2.4, "effective_density_of_valence_states_at_300_K_per_cm3": 9.1e+19, "valence_top_at": "Γ", "distance_to_the_next_valence_band_eV": 0.0}, "structure": {"cell": {"a": 5.723}, "sites": [["Zr", "4a", 0.3212, 0.3212, 0.3212], ["O", "4a", 0.905, 0.905, 0.905], ["S", "4a", 0.5821, 0.5821, 0.5821]], "relaxed_in": "r²SCAN", "starting_structure": "a measured one from the Crystallography Open Database"}, "ground_state": {"method": "r²SCAN", "program": "dft", "energy_above_hull_meV_per_atom": 0, "magnetic_order": "none"}, "notes_on_the_results": {"notes": ["Three bands meet at the valence top.", "The remaining notes are on the crystal's structure and ground state.", "An estimate puts this formula's other structure higher. It rests on a stored DFT result in the DFT code's r²SCAN+rVV10, shifted by a fit to the scale of the DFT code's r²SCAN. Only the shift depends on a structure that a learned potential relaxed."]}, "run_times": {"this_property": ["r²SCAN single point with band energies, 2 runs (12 atoms, 54 k-points): 4 s (bands at 1 k-point) and 12 s (bands at 22 k-points) on 4 vCPUs.", "r²SCAN single point with band energies, 5 runs (12 atoms, 54 k-points): from 12 s (bands at 130 k-points) to 35 s (bands at 320 k-points) on 16 vCPUs, summing to 89 s.", "BoltzTraP2, band interpolation and Boltzmann transport (12 atoms, 7 bands, 410 irreducible k-points): 14 s on 4 vCPUs (AMD EPYC).", "Together these used 26 vCPU-minutes."]}}